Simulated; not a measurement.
{"formula": "Ce2Pt3ZnSi4", "space_group": "P-4m2", "property": "band gap", "method": {"name": "HSE06, without phonons or spin–orbit coupling", "program": "dft", "known_error": "In our tests HSE06 closed several narrow gaps, of up to 0.3 eV, and an optical one of 0.75 eV. A zero can also be false where the real crystal has a lower symmetry."}, "notes": ["The remaining notes are on the crystal's structure and ground state.", "r²SCAN leaves the 4f electron of trivalent Ce at the Fermi level, which can make an insulator a metal. A partly filled 4f shell has several states in r²SCAN, and a calculation can end in one that is up to 0.1 eV per atom above the lowest.", "r²SCAN can give a metal moments that are too large, or that the real one lacks, and can choose the wrong order."], "caution": "Some of these results are doubtful; see the notes after them.", "values": {"band_gap_eV": 0.0}, "structure": {"cell": {"a": 4.239, "c": 9.932}, "sites": [["Ce", "2g", 0, 0.5, 0.254], ["Pt", "1a", 0, 0, 0], ["Pt", "2g", 0, 0.5, 0.6197], ["Zn", "1b", 0.5, 0.5, 0], ["Si", "1c", 0.5, 0.5, 0.5], ["Si", "1d", 0, 0, 0.5], ["Si", "2g", 0, 0.5, 0.8642]], "relaxed_in": "r²SCAN", "starting_structure": "a calculated one from the Alexandria database"}, "ground_state": {"method": "r²SCAN", "program": "dft", "energy_above_hull_meV_per_atom": 0, "band_gap_eV": 0.0, "band_gap_with_spin_orbit_eV": 0.0, "magnetic_order": "antiferromagnetic"}, "notes_on_the_results": {"notes": ["HSE06's state is the lower of two that were found with the d or f orbitals filled differently, by 2 meV per atom."]}, "run_times": {"this_property": ["HSE06 single point with band energies, 2 runs (20 atoms, 75 k-points, bands at 16 k-points, spin-polarised): 19 min to 2.1 h each on 32 vCPUs (Intel Xeon).", "PBEsol+U single point, 2 runs (20 atoms, 8 k-points, spin-polarised): 69 to 77 s each on 4 vCPUs (Intel Xeon).", "PBEsol+U search for the lowest filling of the orbitals (20 atoms, 8 k-points, spin-polarised, light settings): 2.7 min on 4 vCPUs (Intel Xeon).", "Together these used 78 vCPU-hours."]}}